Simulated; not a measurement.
{"formula": "C6H7NO3S", "space_group": "Pca2_1", "property": "Bader charges", "method": {"name": "r²SCAN+rVV10, with Bader's analysis of the density", "program": "our DFT code", "known_error": "In our tests on over 100 crystals, our DFT code's and VASP's mean charges of an element differed by 0.01 e in the median, and by about 0.3 e at most, in perchlorates, where our DFT code's match a calculation with all the electrons."}, "notes": ["Sites are numbered by element in the order of the structure's list, and are given only where an element's atoms differ by 0.05 e or more.", "A Bader charge is not an oxidation state: in a salt it's usually smaller, and in an alloy it also counts how the atoms share the space.", "Our own script averages the atoms' charges, and gives any maximum of the density on a bond between two like atoms of a non-metal or metalloid to those atoms.", "The remaining notes are on the crystal's structure and ground state.", "In a crystal of molecules, the gap in r²SCAN+rVV10 was typically 35 to 45% narrower than by G₀W₀ in our tests."], "structure": {"cell": {"a": 7.439, "b": 7.21, "c": 13.787}, "sites": [["C", "4a", 0.0326, 0.2353, 0], ["C", "4a", 0.0338, 0.7376, 0.3045], ["C", "4a", 0.0695, 0.6173, 0.4658], ["C", "4a", 0.0733, 0.1183, 0.8392], ["C", "4a", 0.1038, 0.6045, 0.367], ["C", "4a", 0.1064, 0.1042, 0.938], ["H", "4a", 0.0672, 0.8166, 0.6353], ["H", "4a", 0.1028, 0.3418, 0.1331], ["H", "4a", 0.1461, 0.1128, 0.1216], ["H", "4a", 0.1223, 0.5155, 0.5161], ["H", "4a", 0.1306, 0.0182, 0.7894], ["H", "4a", 0.1857, 0.4926, 0.3386], ["H", "4a", 0.1872, -0.0083, 0.9667], ["O", "4a", 0.0685, 0.2321, 0.6231], ["O", "4a", 0.1798, 0.5548, 0.163], ["O", "4a", 0.2244, 0.8859, 0.1685], ["N", "4a", 0.0568, 0.217, 0.1041], ["S", "4a", 0.092, 0.7333, 0.1796]], "relaxed_in": "r²SCAN+rVV10", "starting_structure": "a measured one from the Crystallography Open Database"}, "values": {"mean_charges_e": {"C": 0.01, "H": 0.29, "O": -1.41, "N": -1.22, "S": 3.4}, "charges_of_unlike_sites_e": {"C1": 0.26, "C2": -0.2, "C3": -0.01, "C4": -0.02, "C5": -0.01, "C6": 0.0, "H1": 0.53, "H2": 0.54, "H3": 0.52, "H4": 0.12, "H5": 0.12, "H6": 0.09, "H7": 0.09}, "mean_basin_volumes_Å3": {"C": 11.6, "H": 4.5, "O": 17.2, "N": 13.0, "S": 5.2}}, "ground_state": {"method": "r²SCAN+rVV10", "program": "our DFT code", "energy_above_hull_meV_per_atom": 183, "magnetic_order": "none"}, "notes_on_the_results": {"notes": ["The basins leave out 8% of the cell, where the density is under 0.001 electrons per bohr³."]}, "run_times": {"this_property": ["Our DFT code, r²SCAN+rVV10 single point with Bader charges (72 atoms, 75 k-points): 66 s on 16 vCPUs (Intel Xeon)."]}}